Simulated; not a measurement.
{"formula": "C14H10CuN4O6S2", "space_group": "P-1", "property": "relaxed structure and formation energy", "method": {"name": "r²SCAN+rVV10", "program": "dft", "known_error": "On molecular and organic crystals with hydrogen in our tests, none with a Hubbard U, it put 14 formation energies 0.1 eV per atom below their measured enthalpies, and made volumes 5% too small, on average. Its competing phases and elements may have used any of our builds. Put on one zero, their energies agreed within 0.13 meV per atom in nine of ten, but about one magnetic run in fifty ended in another state."}, "notes": ["The hull is built from a list of measured and predicted phases of these elements, in the same method. Most of those were relaxed by a learned potential and then loosely by DFT, which in a few left the potential's cell as it was.", "In our tests the cohesive energies of 22 transition metals missed by 0.4 eV per atom on average, and a compound carries its elements' errors in proportion.", "The formation energy leaves out zero-point energy, which matters with so much hydrogen.", "An organic compound can lie far above the hull and still keep, since its bonds change only over high barriers.", "The groups are judged by their atoms' distances, and leave out bonds to metals.", "A label such as C1 counts that element's sites, in the structure's order.", "The formation energy is relative to fcc Cu, graphite, O₂ molecules, N₂ molecules, H₂ molecules and orthorhombic S₈.", "Our list of phases has no other structure of this formula, so none was compared.", "r²SCAN binds monovalent Cu in oxides too weakly against divalent Cu and the metal, by about 0.1 eV for each Cu atom in our test against measurement. So it makes Cu₂O unstable against CuO and Cu, though the real one is stable.", "Without a U, the gap in r²SCAN+rVV10 of a compound with moments on an open d shell can be several times too narrow.", "r²SCAN+rVV10 can choose the wrong magnetic order, or give one to a crystal that really has none."], "values": {"formation_energy_eV_per_atom": -0.279, "energy_above_hull_meV_per_atom": 263, "cohesive_energy_eV_per_atom": 5.09, "band_gap_eV": 1.85, "gap_is_direct": true, "least_direct_gap_eV": 1.85, "density_g_per_cm3": 1.85, "volume_Å3_per_atom": 11.08, "magnetic_order": "antiferromagnetic", "kind_of_order_is_decided_in_this_method": true, "net_moment_μB_per_formula_unit": 0.0, "covalent_groups_of_non_metals_per_formula_unit": {"C7H3N2O2S": 2, "H2O": 2}, "dimensions_of_bonding": 1, "is_polar": false, "nearest_neighbours_Å": {"O–H": 0.98, "C–H": 1.08, "C–O": 1.25, "N–N": 1.28, "C–N": 1.37, "C–C": 1.38, "N–S": 1.7, "Cu–O": 1.94}, "neighbours": {"Cu": "4 O (2 at 1.94, 1 at 1.97 and 1 at 1.98 Å) and 1 N at 2.26 Å [CuO₄N square pyramid]", "C1 and C3": "2 O at 1.25 to 1.27 Å (126° apart) and 1 C at 1.49 Å", "C2 and C11": "2 C at 1.40 to 1.41 Å (121° apart) and 1 S at 1.70 Å", "C4, C8, C9, C10, C13 and C14": "1 H at 1.08 Å and 2 C at 1.38 to 1.41 Å (C–C–C 118 to 121°)", "C5 and C7": "3 C at 1.39 to 1.49 Å", "C6 and C12": "1 N at 1.37 to 1.38 Å and 2 C at 1.40 to 1.41 Å", "O1 and O6": "1 C at 1.25 Å", "O2 and O5": "1 C at 1.27 Å and 1 Cu at 1.94 Å (C–O–Cu 116 to 123°)", "O3 and O4": "2 H at 0.98 to 0.99 Å (106 to 107° apart) and 1 Cu at 1.97 to 1.98 Å", "N1": "1 N at 1.28 Å and 1 S at 1.70 Å (N–N–S 113°)", "N2 and N4": "1 N at 1.28 Å and 1 C at 1.37 to 1.38 Å (N–N–C 113°)", "N3": "1 N at 1.28 Å, 1 S at 1.70 Å (N–N–S 114°) and 1 Cu at 2.26 Å", "H1 and H4": "1 O at 0.98 to 0.99 Å, facing 1 N at 1.78 to 1.93 Å (O–H···N 162 to 170°)", "H2, H6, H7, H8, H9 and H10": "1 C at 1.08 Å", "H3 and H5": "1 O at 0.99 Å, facing 1 O at 1.63 to 1.64 Å (O–H···O 176 to 177°)", "S1 and S2": "1 N at 1.70 Å and 1 C at 1.70 Å (N–S–C 91 to 92°)"}, "lowest_mixture_of_other_formulas": [{"formula": "(NH4)2SO4", "space_group": "Pna2_1", "share_of_atoms": 0.405, "formation_energy_eV_per_atom": -0.92, "structure_is_from": "the Materials Project"}, {"formula": "C", "share_of_atoms": 0.324}, {"formula": "C3H3O3N3", "space_group": "C2/c", "share_of_atoms": 0.216, "formation_energy_eV_per_atom": -0.711, "structure_is_from": "the Materials Project"}, {"formula": "CuS", "space_group": "R-3m", "share_of_atoms": 0.054, "formation_energy_eV_per_atom": -0.291, "structure_is_from": "our own calculations"}], "energy_above_that_mixture_meV_per_atom": 263}, "structure": {"cell": {"a": 8.873, "b": 9.07, "c": 11.039, "alpha": 88.98, "beta": 70.5, "gamma": 78.76}, "sites": [["Cu", "2i", 0.0727, 0.2172, 0.0269], ["C", "2i", 0.1332, 0.0294, 0.2209], ["C", "2i", 0.1754, 0.8615, 0.3913], ["C", "2i", 0.1771, 0.6977, 0.0691], ["C", "2i", 0.2156, 0.5081, 0.2349], ["C", "2i", 0.2375, 0.9587, 0.2961], ["C", "2i", 0.2649, 0.7948, 0.469], ["C", "2i", 0.2721, 0.61, 0.1443], ["C", "2i", 0.3153, 0.4279, 0.2998], ["C", "2i", 0.3926, 0.9837, 0.2781], ["C", "2i", 0.4214, 0.8215, 0.4494], ["C", "2i", 0.4319, 0.6302, 0.1194], ["C", "2i", 0.4671, 0.453, 0.8184], ["C", "2i", 0.4843, 0.9147, 0.3532], ["C", "2i", 0.4742, 0.4449, 0.2735], ["O", "2i", 0.006, 0.001, 0.7491], ["O", "2i", 0.0349, 0.6757, 0.085], ["O", "2i", 0.0646, 0.6396, 0.8268], ["O", "2i", 0.1711, 0.0466, 0.8985], ["O", "2i", 0.1927, 0.1153, 0.1334], ["O", "2i", 0.2479, 0.7864, 0.9927], ["N", "2i", 0.0422, 0.6993, 0.5549], ["N", "2i", 0.1827, 0.7061, 0.5599], ["N", "2i", 0.2917, 0.3255, 0.9447], ["N", "2i", 0.3124, 0.4239, 0.8593], ["H", "2i", 0.1165, 0.6755, 0.7421], ["H", "2i", 0.0938, 0.4878, 0.2537], ["H", "2i", 0.1053, 0.0307, 0.8446], ["H", "2i", 0.1448, 0.555, 0.8415], ["H", "2i", 0.1951, 0.9489, 0.9364], ["H", "2i", 0.2653, 0.3496, 0.3698], ["H", "2i", 0.4437, 0.0573, 0.2037], ["H", "2i", 0.3936, 0.0654, 0.666], ["H", "2i", 0.446, 0.6181, 0.6795], ["H", "2i", 0.4914, 0.7689, 0.508], ["S", "2i", 0.0056, 0.1969, 0.5613], ["S", "2i", 0.4601, 0.2569, 0.9843]], "relaxed_in": "r²SCAN+rVV10", "before_relaxation": {"source": "a measured one from the Crystallography Open Database", "space_group": "P-1", "cell": {"a": 9.006, "b": 9.499, "c": 11.274, "alpha": 86.62, "beta": 70, "gamma": 76.69}, "sites": [["Cu", "2i", 0.0754, 0.2161, 0.0261], ["C", "2i", 0.1326, 0.0272, 0.2175], ["C", "2i", 0.1684, 0.8621, 0.3911], ["C", "2i", 0.1771, 0.6991, 0.0647], ["C", "2i", 0.2204, 0.5152, 0.2303], ["C", "2i", 0.2317, 0.9559, 0.2958], ["C", "2i", 0.2523, 0.7962, 0.4695], ["C", "2i", 0.2741, 0.6135, 0.1398], ["C", "2i", 0.3201, 0.4366, 0.296], ["C", "2i", 0.3828, 0.9782, 0.2812], ["C", "2i", 0.4045, 0.8204, 0.4534], ["C", "2i", 0.4326, 0.6326, 0.1158], ["C", "2i", 0.4677, 0.4475, 0.8204], ["C", "2i", 0.4696, 0.9099, 0.3587], ["C", "2i", 0.475, 0.4533, 0.2711], ["O", "2i", 0.0035, 0.002, 0.7583], ["O", "2i", 0.0374, 0.6764, 0.0816], ["O", "2i", 0.055, 0.6426, 0.8326], ["O", "2i", 0.1701, 0.0527, 0.9022], ["O", "2i", 0.1924, 0.1114, 0.1325], ["O", "2i", 0.2427, 0.7857, 0.9883], ["N", "2i", 0.0307, 0.706, 0.5531], ["N", "2i", 0.1677, 0.7099, 0.5612], ["N", "2i", 0.296, 0.3209, 0.9435], ["N", "2i", 0.3144, 0.4182, 0.8579], ["H", "2i", 0.084, 0.6724, 0.7574], ["H", "2i", 0.1163, 0.5006, 0.2484], ["H", "2i", 0.1169, 0.0445, 0.8546], ["H", "2i", 0.1223, 0.5705, 0.8465], ["H", "2i", 0.1911, 0.9719, 0.9364], ["H", "2i", 0.2799, 0.3721, 0.3573], ["H", "2i", 0.4279, 0.0396, 0.2189], ["H", "2i", 0.4277, 0.0749, 0.6539], ["H", "2i", 0.4596, 0.5999, 0.6861], ["H", "2i", 0.4615, 0.7769, 0.5058], ["S", "2i", 0.0119, 0.1921, 0.5637], ["S", "2i", 0.4617, 0.2568, 0.9865]]}}, "measured": ["Measured at 294 K: a = 9.006 Å, b = 9.499 Å, c = 11.274 Å, α = 86.62°, β = 70.00° and γ = 76.69° (Zhang et al., Acta Crystallographica E, 2009; COD 2223419). The relaxed volume is 7.0% smaller. In the measured cell, the relaxed fractional coordinates put every atom but H within 0.15 Å of its measured place, and every H within 0.33 Å. A measured place of H is often rough, above all where it was found with X-rays, which hardly see H and put it too near the atom that it is bonded to."], "notes_on_the_results": {"notes": ["DFT reaches this structure both by itself and after a learned potential has taken the relaxation's first steps. No distortion of lower symmetry was looked for, except any that an order of spins or orbitals brings, so the crystal may be unstable against one.", "The lowest orders that were compared lie within 1 meV per magnetic atom of each other, so in this method the crystal would order only below about 10 K, if at all, unless other pairs of spins couple more strongly.", "Its volume ends 7% smaller than in the measured structure from which it began. The calculation leaves out thermal and zero-point expansion.", "The strongest bonds, judged by their lengths, form chains, and the shortest contact between those is O–H at 1.63 Å. Between atoms other than H it is O–O at 2.62 Å.", "The CuS in the mixture lies 8 meV per atom below a measured form, which is in space group P6_3/mmc (COD 9009723).", "The band gap is direct, at the zone-boundary point k = (0, 0.5, −0.5). The conduction bands are as low at the zone-boundary point k = (0.5, 0.5, 0), to within 0.01 eV. Here k is in the reciprocal axes of the conventional cell."]}, "run_times": {"relaxation_and_ground_state": ["The learned potential PET-MAD, first guess at the structure, which DFT may not use (74 atoms): 39 s on 4 vCPUs (Intel Xeon).", "r²SCAN+rVV10 single point, 25 runs: from 12 s (74 atoms, 12 k-points, light settings) to 31 s (148 atoms, 6 k-points, spin-polarised, light settings) on 16 vCPUs (AMD EPYC), summing to 8.9 min.", "r²SCAN+rVV10 relaxation, 5 runs (74 atoms, spin-polarised): from 29 s (12 k-points, 2 steps) to 98 s (48 k-points, 2 steps) on 16 vCPUs (AMD EPYC), summing to 5.7 min.", "r²SCAN+rVV10 single point with band energies, 2 runs (74 atoms, 48 k-points, spin-polarised): 2.5 min (bands at 45 k-points) and 4.1 min (bands at 95 k-points) on 16 vCPUs (AMD EPYC).", "Together these used 5.7 vCPU-hours."]}}